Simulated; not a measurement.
{"material": "amorphous La₁O₁.₀₉N₀.₂₇ on monolayer MoTe₂", "family": "amorphous insulators on monolayer channels", "design": {"channel": "MoTe2", "host": "La", "guest": "La", "share": 0.5, "nitrogen": 0.2}, "what": "one periodic stack of partly crystallised La₁O₁.₀₉N₀.₂₇ and monolayer MoTe₂, with two interfaces", "formula": "La53Mo12H8N15O61Te24", "method": "A stack is periodic, with one perfect trigonal prismatic sheet of 12 formula units between the two faces of a film of the insulator. The film was melted and quenched alone by the learned potential PET-MAD, with every mass set to 25 u, and four hydrogens on each face, which extra anions balance (two H₂O in an oxide). Restraints kept it within 21 Å, the anions apart, and each hydrogen on an anion near its face. That potential, with D3's dispersion, laid the sheet on the film and set the stack's height. Then r²SCAN+rVV10 relaxed its atoms for up to about eight steps at Γ, and r²SCAN at one other k-point lined up the sheet and the film's middle by the potentials at their atoms. The insulator's edges are medians over 6 cells of the glass alone, which PET-MAD quenched and r²SCAN relaxed. They are from PBE0 with 1/ε∞ of exact exchange, in one snapshot of PET-MAD's zero-point and 300 K vibrations. The sheet is cut from the 2H crystal, as r²SCAN+rVV10 relaxes that. Its edges are the free sheet's in HSE06, each moved as spin–orbit coupling moves r²SCAN's. The code is our DFT code, but for the crystal, the spin–orbit shifts and the glass's ε∞, which are VASP's.", "check_against_measurements": {"summary": "This method failed its check, against 20 barriers for holes by photoemission on MoS₂ and WS₂ of one or more layers. A change of insulator was 1.31 eV off (root mean square), where 0.5 was allowed and predicting no change gives 1.28. The values were 1.0 eV off, and the worst, one each of TiO₂ and ZnO, 2.5 eV. Three changes of channel on silica were 0.95 eV off, against 0.57. Six conduction edges by internal photoemission were from 0.4 eV too low to 1.4 eV too high. These figures are from before hydrogen was tethered to the anions in the melt. The channel's gap, which the barrier for electrons subtracts, is unchecked, as are the density, the permittivity and the bonds.", "properties": {}}, "caveats": ["The barriers rest on the dipoles of the film's faces, which the potential and the assumed amount of hydrogen set, and the standard errors leave that out. The potential feels no long-range field, and nothing keeps a film unpolarised. So a stack's barriers are for the film's middle, between faces whose own can differ by 2 eV. An insulator that is grown on a sheet may meet it quite differently, and its screening of the sheet's gap isn't included.", "A stack has a gap if r²SCAN gives it over 0.3 eV at its one k-point. The others are averaged in, and the mean is unsound if they are the majority.", "By our own rule, a cell is partly crystallised if its cations' strongest Bragg peak is over half a perfect crystal's. Glassy ones have 0.15 to 0.4 of it, and some lie between.", "The hybrid's gaps of these glasses can miss those of real films by about 2 eV either way. Silica's is 9.9 eV against a measured 8.9 (Afanas'ev and Stesmans, 2000).", "The quick quench leaves defects in some films, such as molecules of water, or silicon with under four anions."], "this_stack": {"electron_barrier_ev": null, "hole_barrier_ev": null, "r2scan_gap_at_one_k_point_ev": 0.01}, "mean_of_all_stacks": {"electron_barrier_ev": null, "hole_barrier_ev": null, "percent_with_a_gap": 0.0}, "partly_crystallised": true, "strongest_bragg_peak_of_the_cations": 0.542, "closest_pair_across_without_hydrogen": {"atoms": "Te–N", "angstrom": 3.09}, "hydrogens_on_no_anion": 0, "oxygens_with_two_or_more_hydrogens": 0, "quench_ps": 15.3, "structure_from_learned_potential": {"lattice_angstrom": [[12.271, 0.0, 0.0], [-6.135, 10.627, 0.0], [0.0, 0.0, 26.913]], "sites_fractional": [["Mo", 0.163, 0.6714, 0.0673], ["Te", 0.829, 0.3384, 0.0018], ["Te", 0.8287, 0.3416, 0.1326], ["Mo", 0.3299, 0.0076, 0.0667], ["Te", 0.9968, 0.6731, 0.0003], ["Te", 0.9941, 0.6724, 0.133], ["Mo", 0.1658, 0.1724, 0.0671], ["Te", 0.8318, 0.8411, 0.0023], ["Te", 0.8297, 0.8406, 0.1352], ["Mo", 0.319, 0.4944, 0.069], ["Te", 0.9963, 0.1726, 0.0006], ["Te", 0.9989, 0.1741, 0.1323], ["Mo", 0.4974, 0.8431, 0.0693], ["Te", 0.1619, 0.5047, 0.9998], ["Te", 0.1597, 0.5044, 0.1356], ["Mo", 0.4956, 0.3405, 0.0672], ["Te", 0.1632, 0.0052, 0.9998], ["Te", 0.1632, 0.0053, 0.1346], ["Mo", 0.6666, 0.672, 0.0688], ["Te", 0.328, 0.3368, 0.9995], ["Te", 0.3286, 0.3358, 0.1359], ["Mo", 0.8285, 0.0066, 0.0681], ["Te", 0.4883, 0.6646, 0.0083], ["Te", 0.4933, 0.6681, 0.1343], ["Mo", 0.6603, 0.1719, 0.0677], ["Te", 0.3311, 0.8392, 0.001], ["Te", 0.3298, 0.8419, 0.1331], ["Mo", 0.8279, 0.5074, 0.0666], ["Te", 0.4965, 0.174, 0.9998], ["Te", 0.495, 0.1731, 0.134], ["Mo", 0.997, 0.8405, 0.0675], ["Te", 0.6619, 0.5069, 0.9996], ["Te", 0.6629, 0.5045, 0.1348], ["Mo", 0.998, 0.3414, 0.0672], ["Te", 0.6617, 0.0067, 0.0022], ["Te", 0.6647, 0.0091, 0.1356], ["La", 0.5812, 0.2151, 0.384], ["La", 0.5821, 0.3096, 0.6029], ["O", 0.1867, 0.7178, 0.4067], ["O", 0.0202, 0.4507, 0.3687], ["O", 0.5647, 0.2078, 0.2807], ["O", 0.4376, 0.0207, 0.4203], ["La", 0.2191, 0.2332, 0.3701], ["O", 0.9868, 0.636, 0.7501], ["La", 0.9091, 0.6929, 0.5867], ["La", 0.9412, 0.5847, 0.3808], ["La", 0.4837, 0.0383, 0.5002], ["N", 0.1668, 0.6869, 0.2383], ["O", 0.5714, 0.3338, 0.459], ["La", 0.7885, 0.094, 0.5034], ["O", 0.7573, 0.5229, 0.7983], ["O", 0.598, 0.9682, 0.7034], ["O", 0.4268, 0.5262, 0.8766], ["La", 0.951, 0.6187, 0.8365], ["O", 0.8781, 0.413, 0.6874], ["O", 0.8584, 0.7081, 0.6693], ["O", 0.4116, 0.7278, 0.7721], ["O", 0.0971, 0.7086, 0.5838], ["O", 0.9466, 0.2739, 0.7517], ["O", 0.7995, 0.4715, 0.5809], ["O", 0.933, 0.5977, 0.4743], ["O", 0.2666, 0.2796, 0.5216], ["N", 0.7319, 0.8664, 0.6072], ["O", 0.2615, 0.9169, 0.3007], ["O", 0.8333, 0.0262, 0.3127], ["La", 0.742, 0.1948, 0.7138], ["La", 0.5711, 0.7023, 0.5548], ["N", 0.6379, 0.1743, 0.5647], ["O", 0.6091, 0.6076, 0.7272], ["N", 0.7613, 0.0079, 0.8726], ["La", 0.0121, 0.111, 0.263], ["La", 0.7715, 0.3864, 0.4946], ["La", 0.0369, 0.8486, 0.7238], ["La", 0.0617, 0.4973, 0.7352], ["O", 0.7461, 0.7391, 0.8674], ["La", 0.3771, 0.1946, 0.7157], ["La", 0.9104, 0.2197, 0.3818], ["La", 0.2927, 0.2878, 0.8387], ["La", 0.248, 0.9542, 0.6085], ["La", 0.7101, 0.4401, 0.2776], ["O", 0.6083, 0.2909, 0.69], ["N", 0.6049, 0.5612, 0.2913], ["La", 0.9316, 0.9309, 0.3769], ["O", 0.4773, 0.7984, 0.8701], ["N", 0.3852, 0.4569, 0.3741], ["O", 0.3593, 0.1514, 0.8721], ["O", 0.7894, 0.373, 0.8758], ["O", 0.3868, 0.8753, 0.6235], ["O", 0.7174, 0.1987, 0.4493], ["La", 0.0475, 0.459, 0.2823], ["La", 0.2499, 0.6285, 0.6037], ["La", 0.3188, 0.3682, 0.6086], ["O", 0.5279, 0.4634, 0.5609], ["La", 0.6031, 0.8496, 0.4204], ["N", 0.1258, 0.4024, 0.6012], ["O", 0.71, 0.1768, 0.799], ["La", 0.567, 0.2416, 0.8362], ["La", 0.8974, 0.9419, 0.8311], ["O", 0.1017, 0.0431, 0.318], ["O", 0.037, 0.1698, 0.8267], ["N", 0.1187, 0.0355, 0.4259], ["La", 0.1386, 0.0599, 0.5082], ["O", 0.4393, 0.0247, 0.7928], ["La", 0.2505, 0.9728, 0.8287], ["O", 0.0458, 0.496, 0.8228], ["La", 0.7022, 0.7888, 0.2791], ["La", 0.6068, 0.5574, 0.382], ["La", 0.1125, 0.3498, 0.5137], ["O", 0.2551, 0.4481, 0.7871], ["O", 0.1161, 0.3207, 0.4264], ["O", 0.5604, 0.6405, 0.4665], ["La", 0.605, 0.5709, 0.8124], ["La", 0.9377, 0.0338, 0.6145], ["O", 0.9114, 0.321, 0.5204], ["La", 0.9084, 0.2623, 0.8375], ["La", 0.37, 0.8551, 0.7117], ["O", 0.7354, 0.8799, 0.7773], ["N", 0.2849, 0.3196, 0.6947], ["N", 0.4209, 0.599, 0.6201], ["N", 0.5391, 0.8433, 0.2499], ["O", 0.8249, 0.1463, 0.6379], ["N", 0.9266, 0.5618, 0.289], ["O", 0.003, 0.7894, 0.3589], ["O", 0.1943, 0.7575, 0.8645], ["La", 0.3513, 0.1291, 0.2735], ["O", 0.8102, 0.009, 0.4284], ["N", 0.4798, 0.3471, 0.7982], ["O", 0.5412, 0.9065, 0.3486], ["O", 0.2213, 0.5737, 0.4976], ["O", 0.983, 0.1158, 0.5334], ["La", 0.0374, 0.789, 0.2733], ["La", 0.9081, 0.3505, 0.6066], ["O", 0.2419, 0.6335, 0.6908], ["La", 0.4527, 0.4161, 0.4819], ["La", 0.3611, 0.7927, 0.3023], ["O", 0.7552, 0.2225, 0.3417], ["O", 0.0397, 0.9201, 0.5843], ["O", 0.2629, 0.5753, 0.314], ["La", 0.1482, 0.7116, 0.4919], ["O", 0.0667, 0.2714, 0.3198], ["O", 0.8885, 0.238, 0.2426], ["O", 0.9039, 0.8673, 0.2548], ["La", 0.7236, 0.8133, 0.6961], ["La", 0.2939, 0.6197, 0.8394], ["O", 0.7145, 0.4477, 0.3639], ["N", 0.5779, 0.9057, 0.5133], ["O", 0.9548, 0.9887, 0.703], ["La", 0.7653, 0.5142, 0.7132], ["La", 0.5872, 0.9409, 0.8039], ["O", 0.2131, 0.1175, 0.7781], ["La", 0.631, 0.7988, 0.9101], ["La", 0.6748, 0.073, 0.2828], ["La", 0.2268, 0.5298, 0.4007], ["N", 0.2421, 0.9475, 0.6984], ["La", 0.0895, 0.1987, 0.7388], ["La", 0.2348, 0.9449, 0.3883], ["O", 0.2873, 0.274, 0.2734], ["O", 0.3675, 0.1607, 0.3567], ["O", 0.2604, 0.9425, 0.5147], ["La", 0.6091, 0.9847, 0.6099], ["La", 0.385, 0.4815, 0.2847], ["O", 0.0232, 0.8432, 0.8129], ["O", 0.71, 0.772, 0.3679], ["O", 0.3664, 0.1792, 0.6204], ["La", 0.3836, 0.5459, 0.7147], ["H", 0.52, 0.8261, 0.2129], ["H", 0.8728, 0.2486, 0.2083], ["H", 0.2427, 0.7424, 0.2162], ["H", 0.1019, 0.6366, 0.2116], ["H", 0.4269, 0.5145, 0.9121], ["H", 0.7509, 0.052, 0.9032], ["H", 0.2197, 0.7728, 0.8989], ["H", 0.7928, 0.3768, 0.9116]]}, "structure_after_r2scan": {"lattice_angstrom": [[12.271, 0.0, 0.0], [-6.135, 10.627, 0.0], [0.0, 0.0, 26.913]], "sites_fractional": [["Mo", 0.1136, 0.6623, 0.0685], ["Te", 0.7983, 0.3462, 0.0064], ["Te", 0.7976, 0.3464, 0.1296], ["Mo", 0.2975, 0.0172, 0.0671], ["Te", 0.9644, 0.6774, 0.9982], ["Te", 0.9618, 0.6761, 0.1381], ["Mo", 0.1309, 0.1704, 0.0661], ["Te", 0.8004, 0.8452, 0.0098], ["Te", 0.7955, 0.8438, 0.1318], ["Mo", 0.2877, 0.4972, 0.0678], ["Te", 0.9684, 0.1777, 0.9981], ["Te", 0.9731, 0.1769, 0.1342], ["Mo", 0.4932, 0.8577, 0.0698], ["Te", 0.1295, 0.5077, 0.9992], ["Te", 0.1291, 0.5042, 0.1355], ["Mo", 0.4708, 0.3442, 0.0672], ["Te", 0.1316, 0.0059, 0.9986], ["Te", 0.1337, 0.0099, 0.1361], ["Mo", 0.6197, 0.6612, 0.0696], ["Te", 0.2989, 0.3381, 0.9999], ["Te", 0.2979, 0.3364, 0.1337], ["Mo", 0.8011, 0.0271, 0.0681], ["Te", 0.4544, 0.6714, 0.006], ["Te", 0.4556, 0.6683, 0.1348], ["Mo", 0.6226, 0.1651, 0.0673], ["Te", 0.3026, 0.8396, 0.007], ["Te", 0.3041, 0.8435, 0.1291], ["Mo", 0.7973, 0.5257, 0.0678], ["Te", 0.4649, 0.176, 0.9993], ["Te", 0.4643, 0.1758, 0.135], ["Mo", 0.9758, 0.8407, 0.0689], ["Te", 0.6296, 0.511, 0.9984], ["Te", 0.6284, 0.5066, 0.1379], ["Mo", 0.9748, 0.3412, 0.0672], ["Te", 0.6369, 0.0142, 0.9973], ["Te", 0.6416, 0.0205, 0.1397], ["La", 0.5908, 0.2107, 0.3833], ["La", 0.5943, 0.2963, 0.6052], ["O", 0.1803, 0.726, 0.4115], ["O", 0.0269, 0.4711, 0.3734], ["O", 0.5667, 0.2124, 0.2806], ["O", 0.4606, 0.0013, 0.4191], ["La", 0.2269, 0.2418, 0.3801], ["O", 0.9873, 0.6234, 0.75], ["La", 0.9107, 0.6836, 0.5843], ["La", 0.9435, 0.6007, 0.3876], ["La", 0.4912, 0.0476, 0.5004], ["N", 0.1747, 0.6855, 0.2366], ["O", 0.5598, 0.2683, 0.4722], ["La", 0.8054, 0.0932, 0.5051], ["O", 0.7529, 0.4986, 0.798], ["O", 0.6097, 0.9469, 0.7044], ["O", 0.4402, 0.5241, 0.8746], ["La", 0.9544, 0.6085, 0.8359], ["O", 0.8828, 0.3981, 0.6874], ["O", 0.8639, 0.6989, 0.6679], ["O", 0.418, 0.7115, 0.7733], ["O", 0.1067, 0.7044, 0.5858], ["O", 0.9504, 0.2623, 0.7533], ["O", 0.8077, 0.4608, 0.5823], ["O", 0.9341, 0.6015, 0.4818], ["O", 0.2769, 0.2771, 0.5164], ["N", 0.742, 0.8615, 0.6038], ["O", 0.2622, 0.9248, 0.3034], ["O", 0.8686, 0.0814, 0.316], ["La", 0.7479, 0.1797, 0.7149], ["La", 0.5766, 0.7107, 0.5464], ["N", 0.6599, 0.1682, 0.5654], ["O", 0.6148, 0.5915, 0.7216], ["N", 0.7665, 0.9842, 0.8733], ["La", 0.048, 0.1591, 0.2646], ["La", 0.7834, 0.3805, 0.4957], ["La", 0.0406, 0.8362, 0.7234], ["La", 0.0666, 0.4855, 0.7359], ["O", 0.7614, 0.7209, 0.8706], ["La", 0.3795, 0.1791, 0.7139], ["La", 0.916, 0.2395, 0.3826], ["La", 0.3042, 0.2807, 0.8371], ["La", 0.2522, 0.9411, 0.6085], ["La", 0.7089, 0.4462, 0.287], ["O", 0.6118, 0.2719, 0.6954], ["N", 0.6031, 0.5729, 0.2918], ["La", 0.9355, 0.9478, 0.3717], ["O", 0.4817, 0.7869, 0.8721], ["N", 0.389, 0.467, 0.377], ["O", 0.3897, 0.1561, 0.8672], ["O", 0.7946, 0.3637, 0.876], ["O", 0.3972, 0.8667, 0.6224], ["O", 0.74, 0.1976, 0.4416], ["La", 0.0509, 0.4799, 0.2868], ["La", 0.2608, 0.6254, 0.606], ["La", 0.3273, 0.3529, 0.6062], ["O", 0.53, 0.4271, 0.5634], ["La", 0.612, 0.9054, 0.411], ["N", 0.1353, 0.3977, 0.6015], ["O", 0.7148, 0.1597, 0.801], ["La", 0.5897, 0.2571, 0.8262], ["La", 0.9025, 0.9254, 0.8293], ["O", 0.1226, 0.0737, 0.3194], ["O", 0.0392, 0.1554, 0.8272], ["N", 0.121, 0.0403, 0.4269], ["La", 0.1412, 0.0554, 0.5093], ["O", 0.441, 0.0008, 0.7865], ["La", 0.2664, 0.9669, 0.8275], ["O", 0.0506, 0.4859, 0.824], ["La", 0.6979, 0.7944, 0.2765], ["La", 0.6101, 0.5848, 0.3846], ["La", 0.1302, 0.3561, 0.5134], ["O", 0.2472, 0.4325, 0.784], ["O", 0.1177, 0.3285, 0.4267], ["O", 0.5839, 0.6159, 0.473], ["La", 0.6186, 0.5768, 0.808], ["La", 0.9461, 0.0232, 0.6174], ["O", 0.9257, 0.3224, 0.5183], ["La", 0.9155, 0.2509, 0.8384], ["La", 0.3787, 0.8455, 0.7117], ["O", 0.7198, 0.8263, 0.7821], ["N", 0.2858, 0.3029, 0.692], ["N", 0.4283, 0.5883, 0.6148], ["N", 0.5552, 0.8726, 0.2382], ["O", 0.8351, 0.1355, 0.6407], ["N", 0.925, 0.5801, 0.2945], ["O", 0.0114, 0.8052, 0.3616], ["O", 0.1999, 0.747, 0.8642], ["La", 0.3532, 0.1397, 0.2794], ["O", 0.8253, 0.0238, 0.4266], ["N", 0.4789, 0.351, 0.7923], ["O", 0.5712, 0.9596, 0.3346], ["O", 0.2356, 0.5787, 0.4964], ["O", 0.9952, 0.1183, 0.5385], ["La", 0.0391, 0.7986, 0.2768], ["La", 0.9169, 0.3386, 0.6071], ["O", 0.2509, 0.6222, 0.692], ["La", 0.4749, 0.3952, 0.4838], ["La", 0.3783, 0.8222, 0.2941], ["O", 0.7793, 0.2678, 0.3332], ["O", 0.0463, 0.9119, 0.5847], ["O", 0.287, 0.6136, 0.316], ["La", 0.1538, 0.7116, 0.4963], ["O", 0.1162, 0.3246, 0.3173], ["O", 0.9208, 0.2782, 0.2385], ["O", 0.905, 0.8771, 0.2681], ["La", 0.7212, 0.7986, 0.6948], ["La", 0.298, 0.6085, 0.8389], ["O", 0.7058, 0.4555, 0.3761], ["N", 0.5888, 0.907, 0.5103], ["O", 0.9494, 0.9716, 0.7106], ["La", 0.7713, 0.5028, 0.7111], ["La", 0.5922, 0.9225, 0.8049], ["O", 0.2207, 0.1058, 0.7789], ["La", 0.6348, 0.7747, 0.9089], ["La", 0.7018, 0.1106, 0.2756], ["La", 0.2336, 0.5439, 0.4016], ["N", 0.2458, 0.9337, 0.6969], ["La", 0.0937, 0.1882, 0.7401], ["La", 0.2377, 0.9456, 0.3931], ["O", 0.2905, 0.2804, 0.2597], ["O", 0.3801, 0.1706, 0.3639], ["O", 0.2653, 0.9429, 0.5098], ["La", 0.6211, 0.9764, 0.6097], ["La", 0.3737, 0.4817, 0.2894], ["O", 0.0326, 0.8319, 0.8138], ["O", 0.6992, 0.7974, 0.3641], ["O", 0.3752, 0.1663, 0.6184], ["La", 0.3847, 0.5234, 0.716], ["H", 0.5159, 0.8287, 0.2051], ["H", 0.9141, 0.2972, 0.2042], ["H", 0.2466, 0.6891, 0.2154], ["H", 0.1085, 0.6688, 0.2098], ["H", 0.4385, 0.4978, 0.9085], ["H", 0.7372, 0.0282, 0.8981], ["H", 0.2361, 0.7678, 0.8971], ["H", 0.7922, 0.3616, 0.9119]]}, "definitions": "The barrier for holes is the channel's valence edge less the insulator's, and that for electrons is the insulator's conduction edge less the channel's. By our own rule, the glass's valence edge passes over one filled level for every 20 anions, which in oxides usually puts it 0.2 to 0.7 eV under the highest, and with nitrogen can put it further. Its conduction edge passes over up to as many empty levels that are spread over fewer than ten atoms.", "notes_on_the_results": {"why_null": "Most of this design's stacks have no gap, so charge can cross their interfaces and pin the line-up. The mean barriers are left null, as are those of each stack with no gap."}, "run_times": ["r²SCAN and HSE06 on the channel in our DFT code, 2 runs (3 to 12 atoms): 17 to 235 s each on 16 vCPUs (AMD EPYC, Intel Xeon).", "melt, quench and vibrations of the glass with PET-MAD, 6 runs (92 atoms): 1,346 to 2,414 s each on 4 vCPUs (AMD EPYC).", "r²SCAN relaxation of the glass in our DFT code, 6 runs (92 atoms): 142 to 926 s each on 16 vCPUs (AMD EPYC, Intel Xeon).", "levels of the glass in our DFT code, once with HSE06 and twice with dielectric-dependent PBE0, 6 runs (92 atoms): 283 to 610 s each on 16 vCPUs (AMD EPYC, Intel Xeon).", "melt and quench of the film with PET-MAD, 16 runs (137 atoms): 1,112 to 4,088 s each on 4 vCPUs (AMD EPYC, Intel Xeon).", "relaxation of the sheet on the film with PET-MAD and D3, 16 runs (173 atoms): 159 to 730 s each on 4 vCPUs (AMD EPYC).", "r²SCAN+rVV10 relaxation of the stack in our DFT code, 16 runs (173 atoms): 170 to 827 s each on 16 vCPUs (AMD EPYC, Intel Xeon)."]}